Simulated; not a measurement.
{"formula": "BaSb2O6", "space_group": "P-31m", "property": "lattice thermal conductivity", "of": {"temperature_K": 600}, "method": {"name": "the phonons' Boltzmann equation with three-phonon, four-phonon and isotope scattering, and wave-like tunnelling between branches, on forces from r²SCAN", "program": "The DFT code, phono3py 4.13 and FourPhonon 1.3, with our own scripts for the force constants", "known_error": "In our test of r²SCAN near 300 K on 44 crystals that are bonded in three dimensions, it lay typically 13% above single crystals' measured values and 50% above polycrystals', and one in ten was off by a factor of 2."}, "notes": ["The conductivity is a mean over directions, for the perfect lattice as it is at 0 K, whether or not that survives to this temperature.", "The force constants were fitted to the forces in 100 randomly displaced supercells, with Born charges found by perturbation theory with r²SCAN.", "The strongest bonds set the cubic forces' share, which says little of a loosely held atom.", "The carriers' medians are weighted by the heat that each mode carries, and that of the free path needn't be the product of the other two. These medians follow whichever modes still carry the heat, so more scattering can raise them.", "The carriers' speed along a direction is only its part that way, and the figures that name no direction are of the mean.", "Branches are counted from the lowest at each wavevector.", "The phonons' mesh has 1,089 wavevectors, and a listed mode's share of the heat is that of all its equivalent wavevectors together. The modes nearest Γ also stand for the longer waves that the mesh misses, so their shares, and those of the lowest frequencies, depend on the mesh.", "Tunnelling between branches is in the conductivity, and is left out of the shares of the heat and of the medians.", "The grains' walls are taken to scatter every phonon. The values by axis within one grain have the bulk crystal's tunnelling.", "Wavevectors q are in the reciprocal axes of the conventional cell.", "The values leave out spin–orbit coupling.", "The remaining notes are on the crystal's structure and ground state.", "The gap in r²SCAN is typically 20 to 30% too narrow, by our tests."], "caution": "The crystal's structure or ground state is in some doubt; see the notes after the results.", "values": {"conductivity_W_per_m_K": 4.1, "conductivity_by_axis_W_per_m_K": {"a": 5.1, "b": 5.1, "c": 2.0}, "isotopically_pure_conductivity_W_per_m_K": 4.1, "conductivity_in_100_nm_grains_W_per_m_K": 3.4, "conductivity_by_axis_within_one_100_nm_grain_W_per_m_K": {"a": 4.3, "b": 4.3, "c": 1.5}, "frequency_below_which_heat_is_carried_in_100_nm_grains_cm-1": {"50%": 86, "90%": 297}, "percent_of_heat_by_the_lowest_three_branches_in_100_nm_grains": 54, "lattice_thermal_diffusivity_mm2_per_s": 1.7, "isochoric_heat_capacity_MJ_per_m3_K": 2.41, "heat_carriers": {"median_free_path_nm": 11, "median_speed_km_per_s": 2.7, "median_lifetime_ps": 5.2, "percent_of_heat_capacity_that_carries_half_the_heat": 3.6}, "heat_carriers_along_the_best_direction": {"median_speed_km_per_s": 2.2, "median_lifetime_ps": 4.7, "percent_of_heat_capacity_that_carries_half_the_heat": 2.3}, "heat_carriers_along_the_worst_direction": {"median_speed_km_per_s": 1.6, "median_lifetime_ps": 6.7, "percent_of_heat_capacity_that_carries_half_the_heat": 0.67}, "frequency_below_which_heat_is_carried_cm-1": {"50%": 74, "90%": 289}, "percent_of_heat_by_frequency_cm-1": {"0 to 50": 29, "50 to 100": 35, "100 to 150": 9, "150 to 200": 7, "200 to 250": 5, "250 to 300": 8, "300 to 350": 4, "over 350": 4}, "percent_of_heat_by_branch": {"1": 16, "2": 19, "3": 27, "4": 3, "5": 3, "6": 4, "7 to 27": 29}, "modes_that_carry_the_most_heat": [{"branch": 3, "at": "q = (1/11, 0, 0)", "equivalent_wavevectors": 6, "frequency_cm-1": 40, "speed_km_per_s": 6.0, "lifetime_ps": 24, "percent_of_heat": 6.3}, {"branch": 3, "at": "q = (1/11, 0, 1/9)", "equivalent_wavevectors": 12, "frequency_cm-1": 47, "speed_km_per_s": 5.4, "lifetime_ps": 7.5, "percent_of_heat": 2.8}, {"branch": 2, "at": "q = (1/11, 0, 1/9)", "equivalent_wavevectors": 12, "frequency_cm-1": 26, "speed_km_per_s": 2.8, "lifetime_ps": 25, "percent_of_heat": 2.6}, {"branch": 3, "at": "q = (0, 0, 1/9)", "equivalent_wavevectors": 2, "frequency_cm-1": 27, "speed_km_per_s": 4.2, "lifetime_ps": 48, "percent_of_heat": 2.3}, {"branch": 1, "at": "q = (1/11, 0, 1/9)", "equivalent_wavevectors": 12, "frequency_cm-1": 25, "speed_km_per_s": 3.3, "lifetime_ps": 12, "percent_of_heat": 1.7}, {"branch": 3, "at": "q = (1/11, 1/11, 0)", "equivalent_wavevectors": 6, "frequency_cm-1": 67, "speed_km_per_s": 5.1, "lifetime_ps": 10, "percent_of_heat": 1.6}, {"branch": 2, "at": "q = (1/11, 1/11, 1/9)", "equivalent_wavevectors": 6, "frequency_cm-1": 33, "speed_km_per_s": 2.7, "lifetime_ps": 31, "percent_of_heat": 1.2}, {"branch": 2, "at": "q = (1/11, 1/11, 0)", "equivalent_wavevectors": 6, "frequency_cm-1": 36, "speed_km_per_s": 3.1, "lifetime_ps": 19, "percent_of_heat": 1.1}], "heat_capacity_weighted_anharmonic_linewidth_percent_of_frequency": 2.1, "cubic_forces_at_classical_thermal_displacements_percent_of_harmonic": 18, "four_phonon_percent_of_heat_carrying_phonons_scattering": 12, "tunnelling_percent_of_conductivity": 7}, "structure": {"cell": {"a": 5.323, "c": 5.808}, "sites": [["Ba", "1a", 0, 0, 0], ["Sb", "2d", "1/3", "2/3", 0.5], ["O", "6k", 0.3851, 0, 0.6928]], "relaxed_in": "r²SCAN", "starting_structure": "a measured one from the Crystallography Open Database"}, "ground_state": {"method": "r²SCAN", "program": "dft", "energy_above_hull_meV_per_atom": 0, "magnetic_order": "none"}, "notes_on_the_results": {"notes": ["The conductivity would be 14% higher without four-phonon scattering, and unchanged in the relaxation-time approximation.", "Our own correction for the longest sound waves, which phono3py's mesh samples poorly, gives 7% of the conductivity.", "Tunnelling isn't calculated again for the mean values without four-phonon scattering, with one isotope of each element and in grains, but is held at 0.30 W/(m K).", "By the fitted force constants, the lowest optical mode at Γ is 92 cm⁻¹, moving the atoms mostly perpendicular to c, with 71% of its kinetic energy on Ba and 20% on Sb; and the lowest mode of the waves that double the cell, at L, is 43 cm⁻¹, moving the atoms mostly perpendicular to c, with 54% of its kinetic energy on Ba, 31% on Sb and 16% on O.", "A separate calculation of its harmonic spectrum, by frozen waves, found no imaginary mode at its own wavevectors.", "The remaining notes are on the crystal's structure and ground state.", "Learned potentials relaxed some other structures of this formula and put them higher, and DFT didn't calculate them, so one may still be lower."]}, "run_times": {"this_property": ["Drawing of randomly displaced supercells: 1 s on 4 vCPUs (AMD EPYC).", "r²SCAN single point, 94 runs: from 9 s (27 atoms, 12 k-points) to 32 s (45 atoms, 2×2×2 k-mesh) on 4 vCPUs (AMD EPYC), summing to 28 min.", "r²SCAN single point, 10 runs (45 atoms): from 8 s to 13 s (both of those: 9 k-points) on 16 vCPUs (AMD EPYC), summing to 99 s.", "r²SCAN DFPT permittivity and Born charges with their ground state (9 atoms, 81 k-points, further k-points of its own for the field's response): 17 s on 4 vCPUs (AMD EPYC).", "phono3py and FourPhonon, phonon Boltzmann transport with three-phonon scattering and randomly sampled four-phonon processes, after a fit of force constants to given forces (9 atoms, 1,089 three-phonon q-points): 3.4 min on 16 vCPUs (AMD EPYC).", "Together these used 3.2 vCPU-hours."]}}